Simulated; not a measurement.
{"formula": "MgSi23", "space_group": "Pm-3n", "property": "surface energy and work function", "of": {"face": "(1 1 1)", "terminations": ["Si, with Mg at 0.29 Å and 3 Si at 0.73 Å beneath it as cut", "Si, with 3 Si at 0.73 Å beneath it as cut"]}, "method": {"name": "r²SCAN on a slab", "program": "dft", "known_error": "In our r²SCAN tests, work functions were 0.2 eV too low on average and up to 0.7 (37 faces of 16 crystals), and five elements' mean surface energies within 21% of measurement; compounds' are untested."}, "notes": ["The surface stress is rough: in our test on one face of a metal, it went from 0.8 to 1.9 N/m with the mesh and the thickness.", "The cut isn't flat, but goes round some atoms.", "The cut breaks 7.8 Si–Si (2.36 to 2.38 Å) and 5.6 Mg–Si (3.23 to 3.36 Å) bonds per nm², for the two new faces together.", "The slab's two sides differ, so its energy and stress are their means, and any pair of numbers is in the order of the terminations.", "The slab is bare and stoichiometric. A learned potential (PET-OMat) chose its cut and starting positions, from which r²SCAN relaxed it, with its middle held. A reconstruction may have been missed, and no other thickness was tried."], "caution": "The crystal's structure or ground state is in some doubt; see the notes after the results.", "structure": {"cell": {"a": 10.193}, "sites": [["Mg", "2a", 0, 0, 0], ["Si", "6c", 0.25, 0, 0.5], ["Si", "16i", 0.183, 0.183, 0.183], ["Si", "24k", 0, 0.3079, 0.117]], "relaxed_in": "r²SCAN", "starting_structure": "a calculated one from the Alexandria database", "slab": {"atoms": 96, "thickness_A": 11.8, "surface_cell": {"a": 14.42, "b": 14.42, "gamma": 60.0}}}, "values": {"mean_surface_energy_J_per_m2": 1.06, "work_function_eV": [4.72, 5.01], "mean_tensile_surface_stress_averaged_over_directions_N_per_m": -0.4, "outer_atoms_move_out_from_slab_middle_A": [{"Si": -0.32}, {"Si": -0.33}]}, "ground_state": {"method": "r²SCAN", "program": "dft", "energy_above_hull_meV_per_atom": 128, "magnetic_order": "none"}, "notes_on_the_results": {"notes": ["The remaining notes are on the crystal's structure and ground state.", "The ground state's bands, in r²SCAN, touch or overlap only slightly, and that functional can close a real gap."]}, "run_times": {"this_property": ["The learned potential PET-OMat, first guess at the structure, which DFT may not use (48 atoms): 9 s on 4 vCPUs (Intel Xeon).", "The learned potential PET-OMat, screening and relaxations of candidate slabs, 4 runs: from 2.1 min (at most 112 atoms, 3 faces) to 9.9 min (at most 200 atoms, 4 faces) on 16 vCPUs, summing to 18 min.", "r²SCAN relaxation in a fixed cell (96 atoms, 9 k-points, cell with vacuum, 7 steps): 6 s on one H100 GPU.", "r²SCAN relaxation in a fixed cell, 4 runs (cell with vacuum): from 67 s (48 atoms, 16 k-points, 7 steps) to 2.6 min (96 atoms, 12 k-points, 8 steps) on 16 vCPUs, summing to 6.9 min.", "r²SCAN single point, 2 runs: 4 s (48 atoms, 192 k-points) and 4 s (96 atoms, 16 k-points, cell with vacuum) on one H100 GPU.", "r²SCAN single point, 4 runs (cell with vacuum): from 55 s (48 atoms, 36 k-points) to 2.2 min (96 atoms, 24 k-points) on 16 vCPUs (Intel Xeon), summing to 6.9 min.", "r²SCAN single point, 2 runs (48 atoms): 91 s (252 k-points) and 3.9 min (216 k-points) on 4 vCPUs (Intel Xeon).", "Together these used 8.8 vCPU-hours and 14 s of an H100.", "These runs were for 5 cuts of its faces together."]}}